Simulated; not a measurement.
{"formula": "YFe2B2", "space_group": "I4/mmm", "property": "vacancy", "of": {"defect": "Y vacancy", "charge": 0}, "method": {"name": "r²SCAN supercell, relaxed in a fixed cell", "program": "dft", "known_error": "In 25 pure metals the vacancy's energy was 0.3 eV from the measured one on average and up to 1.1 eV off; no alloy or metallic compound was checked, and of magnetic compounds only two oxides, whose O vacancies were 0.3 and 0.9 eV too high."}, "notes": ["It is in a ferromagnetic supercell of 60 atoms that repeats every 9.8 Å.", "In the compound the chemical potential of Y is at most its element's, and wherever it is lower, the vacancy costs less by as much.", "The remaining notes are on the crystal's structure and ground state.", "r²SCAN puts the magnetic metals Cr, Fe and Co too low in energy beside many of their compounds, so one that has been made can seem unstable, most of all where that element is among its competing phases.", "r²SCAN can give a metal moments that are too large, or that the real one lacks, and can choose the wrong order."], "caution": "The crystal's structure or ground state is in some doubt; see the notes after the results.", "values": {"formation_energy_with_its_atom_put_in_its_element_eV": 4.43, "the_same_with_no_atom_moved_eV": 4.9, "element_as": "hcp Y (space group P6_3/mmc, ferromagnetic in r²SCAN, unlike the real metal; the moments lower that metal by about 40 meV per Y atom)", "change_of_net_moment_muB": 0.9}, "structure": {"cell": {"a": 3.461, "c": 9.954}, "sites": [["Y", "2a", 0, 0, 0], ["Fe", "4d", 0, 0.5, 0.25], ["B", "4e", 0, 0, 0.3667]], "relaxed_in": "r²SCAN", "starting_structure": "a calculated one from the Materials Project"}, "ground_state": {"method": "r²SCAN", "program": "dft", "energy_above_hull_meV_per_atom": 48, "magnetic_order": "ferromagnetic", "kind_of_order_is_decided_in_this_method": false}, "notes_on_the_results": {"notes": ["Relaxing moves the nearest atoms: 8 B by 0.13 Å outwards on average; 8 Fe by 0.03 Å outwards. The distances that shorten by 0.4 Å or more, to under 3.6 Å, are 2 B–B from 2.65 to 2.13 Å.", "A learned potential (PET-OMat) gave DFT its first guess, and found no other low minimum by pushing the atoms around this vacancy.", "The remaining notes are on the crystal's structure and ground state.", "Learned potentials relaxed some other structures of this formula and put them higher, and DFT didn't calculate them, so one may still be lower.", "The magnetic order is undecided, since the lowest states are too close to rank with confidence."]}, "run_times": {"this_property": ["The learned potential PET-OMat, relaxations of a supercell with a vacancy (59 atoms, 1 defect position): 36 s on 16 vCPUs (AMD EPYC).", "r²SCAN relaxation in a fixed cell, 2 runs (3×3×3 k-mesh, spin-polarised): 59 s (60 atoms, 6 steps) and 98 s (59 atoms, 8 steps) on 16 vCPUs (Intel Xeon).", "r²SCAN single point, 3 runs (spin-polarised): from 60 s (59 atoms, 3×3×3 k-mesh) to 2.9 min (59 atoms, 200 k-points) on 16 vCPUs (Intel Xeon), summing to 4.9 min.", "r²SCAN single point (5 atoms, 324 k-points, spin-polarised): 13 s on 4 vCPUs (Intel Xeon).", "Together these used 2.2 vCPU-hours.", "Its runs, timed or not, include those on the perfect crystal, but not any shared ones behind its element's energy."]}}